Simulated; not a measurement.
{"formula": "C10H13ClN3O3P", "space_group": "P-1", "property": "band gap", "method": {"name": "HSE06, without phonons or spin–orbit coupling, but for the values that name the coupling", "program": "dft", "known_error": "In our tests on crystals of molecules or rare-gas atoms, HSE06's gap was 2 to 4.6 eV narrower than our G₀W₀'s and 3.8 narrower than one measured band gap, though 0.3 above one edge of absorption."}, "notes": ["Coordinates of k are in the reciprocal axes of the conventional cell."], "values": {"band_gap_eV": 4.14, "gap_type": "indirect, but nearly direct", "valence_top_at": "zone-boundary point k = (0.5, 0, 0)", "conduction_bottom_at": "zone-boundary point k = (−0.5, 0.5, 0.5)", "least_direct_gap_eV": 4.16, "least_direct_gap_at": "zone-boundary point k = (0.5, −0.5, 0)", "band_gap_with_spin_orbit_eV": 4.14}, "structure": {"cell": {"a": 7.73, "b": 8.013, "c": 10.128, "alpha": 93.02, "beta": 98.45, "gamma": 95.45}, "sites": [["C", "2i", 0.0618, 0.2597, 0.5046], ["C", "2i", 0.1086, 0.8656, 0.1081], ["C", "2i", 0.152, 0.1751, 0.4015], ["C", "2i", 0.1667, 0.6499, 0.9706], ["C", "2i", 0.2403, 0.6595, 0.2054], ["C", "2i", 0.2425, 0.5705, 0.0803], ["C", "2i", 0.3235, 0.422, 0.1077], ["C", "2i", 0.367, 0.4266, 0.2448], ["C", "2i", 0.386, 0.1046, 0.8389], ["C", "2i", 0.4205, 0.0059, 0.7167], ["H", "2i", 0.0542, 0.9854, 0.1145], ["H", "2i", 0.0807, 0.7601, 0.524], ["H", "2i", 0.1011, 0.3949, 0.5134], ["H", "2i", 0.0957, 0.2109, 0.6026], ["H", "2i", 0.1144, 0.22, 0.3022], ["H", "2i", 0.1268, 0.0384, 0.3944], ["H", "2i", 0.2983, 0.959, 0.6513], ["H", "2i", 0.2921, 0.0325, 0.89], ["H", "2i", 0.3345, 0.6046, 0.4052], ["H", "2i", 0.3322, 0.2206, 0.8088], ["H", "2i", 0.3467, 0.3238, 0.0378], ["H", "2i", 0.5054, 0.0793, 0.6593], ["H", "2i", 0.5077, 0.1376, 0.9086], ["P", "2i", 0.4721, 0.2813, 0.3471], ["O", "2i", 0.3415, 0.2146, 0.4425], ["O", "2i", 0.361, 0.6503, 0.5683], ["O", "2i", 0.4896, 0.1383, 0.2389], ["N", "2i", 0.1008, 0.7944, 0.9832], ["N", "2i", 0.1753, 0.8058, 0.222], ["N", "2i", 0.3165, 0.5703, 0.3033], ["Cl", "2i", 0.1589, 0.5599, 0.8104]], "relaxed_in": "r²SCAN+rVV10", "starting_structure": "a measured one from the Crystallography Open Database"}, "ground_state": {"method": "r²SCAN+rVV10", "program": "dft", "energy_above_hull_meV_per_atom": 268, "band_gap_eV": 3.39, "magnetic_order": "none"}, "notes_on_the_results": {"notes": ["Spin–orbit coupling doesn't change the gap in r²SCAN on this structure, and so is taken not to change HSE06's.", "The remaining notes are on the crystal's structure and ground state.", "Its volume ends 7% smaller than in the measured structure from which it began. The calculation leaves out thermal and zero-point expansion."]}, "run_times": {"this_property": ["HSE06 single point with band energies (62 atoms, 12 k-points, bands at 7 k-points): 30 s on 32 vCPUs (Intel Xeon).", "r²SCAN single point, 2 runs (62 atoms): 6 s (18 k-points) and 33 s (72 k-points) on 16 vCPUs.", "r²SCAN single point with band energies, 2 runs (62 atoms, 18 k-points): 16 s (bands at 67 k-points) and 42 s (bands at 96 k-points) on 16 vCPUs.", "r²SCAN+SOC single point with band energies (62 atoms, 18 k-points, with a search for the band edges over many further k-points): 37 s on 16 vCPUs (Intel Xeon).", "Together these used 52 vCPU-minutes.", "Of these, the runs added for a study of the band edges with spin–orbit coupling (methods run: r²SCAN, r²SCAN+SOC) used 36 vCPU-minutes.", "A calculation may also rest on runs that weren't added for it."]}}